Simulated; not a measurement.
{"formula": "K4(H2P2O7)2·H2O", "space_group": "C2/c", "property": "point defect", "of": {"defect": "F on O's site", "site": ["O", "4e", 0, 0.5009, 0.25]}, "method": {"name": "DD-RSH-CAM supercell at one k-point, with the atoms held where r²SCAN left them after a search in PBEsol, and corrected for its size", "program": "VASP 6.6.1, with our DFT code for the band gap and the permittivities, and pydefect 0.10.1 for the correction", "known_error": "Seventeen donors' levels were 0.19 eV from measured ones on average, but the six deeper than 0.1 eV were 0.4 off and the worst 1.7."}, "notes": ["Only the nearest neighbours are listed, so longer bonds may be left out.", "In our tests on nine oxides of Zn, Cd or main-group metals, DD-RSH-CAM's gap was always wider than the measured one, by 0.7 eV on average. So this gap may be too wide, and levels may lie nearer one edge or both than is given.", "The remaining notes are on the crystal's structure and ground state.", "The gap in r²SCAN is typically 20 to 30% too narrow, by our tests."], "caution": "Some of these results are doubtful; see the notes after them.", "structure": {"cell": {"a": 18.031, "b": 6.925, "c": 14.262, "beta": 121.07}, "sites": [["K", "8f", 0.0164, 0.2233, 0.3961], ["K", "8f", 0.2232, 0.4079, 0.3711], ["H", "8f", 0.0494, 0.4122, 0.7868], ["H", "8f", 0.0911, 0.2983, 0.65], ["H", "8f", 0.1461, 0.2398, 0.9665], ["P", "8f", 0.1409, 0.0937, 0.7846], ["P", "8f", 0.1697, 0.4456, 0.0939], ["O", "4e", 0, 0.5009, 0.25], ["O", "8f", 0.0828, 0.1565, 0.6608], ["O", "8f", 0.1112, 0.4856, 0.1377], ["O", "8f", 0.1142, 0.1009, 0.3003], ["O", "8f", 0.148, 0.2394, 0.0389], ["O", "8f", 0.1444, 0.2548, 0.8581], ["O", "8f", 0.1751, 0.4044, 0.5224], ["O", "8f", 0.2354, 0.0826, 0.7962]], "relaxed_in": "r²SCAN", "starting_structure": "a calculated one from the Materials Project"}, "values": {"host_band_gap_eV": 10.44, "stable_charges": [1, -1], "transition_levels": [{"charges": "+1/-1", "above_valence_band_eV": 6.93, "below_conduction_band_eV": 3.52}]}, "ground_state": {"method": "r²SCAN", "program": "our DFT code", "energy_above_hull_meV_per_atom": 14, "magnetic_order": "none"}, "notes_on_the_results": {"notes": ["Charges from +1 to −1 were calculated, in a supercell of 116 atoms whose images lie 9.7 Å apart. There, at one mean-value k-point, away from Γ, VASP relaxed 13 defect structures with PBEsol, and then, with r²SCAN, the best at each charge that the defect held. A relaxation stops, often at its first step in the second functional, once it is predicted to gain under 4 meV more in the first or 8 meV in the second, and that gain is counted. One that runs out of steps may have up to 50 meV left. The size correction (after Kumagai and Oba) uses a static permittivity of 5.0 to 5.6 by axis. Of three sites it is on the one that is lowest at a charge of +1, by 0.29 and 0.58 eV in PBEsol. Its other charges were started only there, and on another site its levels may differ. Of the eight sites that O has, only three were calculated.", "VASP then ran DD-RSH-CAM on three of the defect's structures and on the perfect cell, with the atoms held. Those are the states that were stable in r²SCAN or might become so, and the hybrid hasn't tested any other charge. The valence-band top is the perfect cell's highest level, moved by r²SCAN's step from its k-point to the true top, and the gap of 10.4 eV is DD-RSH-CAM's by our DFT code. DD-RSH-CAM's share of exact exchange falls from 100% at short range to 46% at long range, which is the inverse of the crystal's electronic permittivity, and is half way between at 0.3 Å.", "As the Fermi level rises through the gap, the defect's charge goes from +1 to −1. (+1/−1) lies 6.93 eV above the valence-band top and 3.52 eV below the conduction-band bottom. It takes more than one electron at once (negative U), and there the charge 0 lies 1.67 eV higher.", "Counting from the valence-band top, the study from r²SCAN's energies, in HSE06's gap of 7.1 eV, has (+1/−1) at 4.44 eV. That puts (+1/−1) 2.68 eV below HSE06's conduction-band bottom.", "At a charge of +1, it has 2 H at 1.26 Å, where O had 2 H at 0.97 Å. At a charge of −1, it has 1 H at 1.82 Å and 2 K at 2.47 to 2.51 Å, where O had 2 H at 0.97 Å (of which 1 H is now 2.60 Å away), and lies 0.4 Å off the site, and one H atom has moved 1.7 Å away from the defect's site.", "At a charge of +1, DD-RSH-CAM leaves a force of 1.7 eV/Å, net of any in the perfect cell, on an atom, so that state might gain up to some tenths of an eV by relaxing."]}, "run_times": {"this_property": ["Our DFT code, r²SCAN DFPT permittivity and Born charges with their ground state (58 atoms, 24 k-points, further k-points of its own for the field's response): 73 s on 16 vCPUs (Intel Xeon).", "Our DFT code, RPA@r²SCAN dielectric matrix at one q-point with its ground state (58 atoms, 3 k-points, 3,182 empty bands, 100 eV screening cutoff): 7.8 min on 16 vCPUs (Intel Xeon).", "Our DFT code, DD-RSH-CAM single point (58 atoms, 12 k-points): 3.9 min on 32 vCPUs (Intel Xeon).", "Our DFT code, DD-RSH-CAM's screened stand-in single point with band energies (58 atoms, 12 k-points, bands at 1 k-point): 4.1 min on 32 vCPUs (Intel Xeon).", "Our DFT code, r²SCAN single point (58 atoms, 24 k-points): 20 s on 16 vCPUs (Intel Xeon).", "Our DFT code, HSE06 single point with band energies (58 atoms, 12 k-points, bands at 1 k-point): 8.8 min on 32 vCPUs (Intel Xeon).", "Our DFT code, r²SCAN single point with band energies (58 atoms, 30 k-points, bands at 4 k-points): 28 s on 16 vCPUs (Intel Xeon).", "Our DFT code, r²SCAN DFPT Γ-point phonons, permittivity and Born charges with their ground state (58 atoms, 24 k-points, further k-points of its own for the field's response): 7.4 min on 16 vCPUs (Intel Xeon).", "pydefect, finite-size charge corrections, 14 runs: 2 to 3 s each on 4 vCPUs, summing to 31 s.", "Its runs, timed or not, include those on the perfect crystal, and the semilocal search for the defect's structures."]}}